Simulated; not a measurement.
{"title": "H₂O breaking the Si–Si back bond of (*Si)₂SiF₂, on Si(111), with one F on each top Si atom (after 1 F₂)", "sort": "cleavage of a back bond", "process": "chemical etching, by neutral molecules or atoms in a vacuum, with no ions, light or solvent", "equation": "(*Si)₂SiF₂ + H₂O(g) → (*Si)SiF₂(OH) + *SiH", "notation": "A star marks an atom that is bound to the rest of the solid, a dot a dangling bond, and (g) one molecule or atom in the gas.", "surface": "Si(111), with one F on each top Si atom. The surface had already been through (*Si)₃SiF + F₂(g) → (*Si)₂SiF₂ + *SiF. Each earlier step gave the lowest such product that a search found, whatever its barrier.", "molecules": ["H₂O, water"], "series": [{"series": "A molecule breaks one of a surface atom's bonds (the proton's relay: none; the surface: Si(111), with one F on each top Si atom; the site: 1; the bond: to *Si (a back bond); the atom's end groups: F₂; the atom's bonds to the solid: 2; the earlier steps: 1 × F₂)", "what_changes": "the etchant", "here": "H₂O"}, {"series": "A molecule breaks one of a surface atom's bonds (the etchant: H₂O; the proton's relay: none; the atom's end groups: F₂; the atom's bonds to the solid: 2; the earlier steps: 1 × F₂; the kind of bond: one to the solid)", "what_changes": "the surface and its site", "here": "Si(111), with one F on each top Si atom; site 1; (*Si)₂SiF₂; bond to *Si (a back bond)"}, {"series": "A molecule breaks one of a surface atom's bonds (the etchant: H₂O; the proton's relay: none; the surface: Si(111), with one F on each top Si atom; the site: 1; the atom's end groups at first: F; the kind of bond: one to the solid; the earlier steps' gas: F₂)", "what_changes": "the number of earlier steps on that atom", "here": "1, (*Si)₂SiF₂, bond to *Si (a back bond)"}, {"series": "A molecule breaks one of a surface atom's bonds (the etchant: H₂O; the proton's relay: none; the surface: Si(111), with one X on each top Si atom; the site: 1; the bond: to *Si (a back bond); the atom's end groups: X₂; the atom's bonds to the solid: 2; the earlier steps: 1 × X₂)", "what_changes": "the halogen X", "here": "F"}], "method": {"slab": "The slab was cut from the bulk crystal, with 3 bilayers and an H-capped back. The lowest bilayer and its H are held. For this record DFT relaxed all but the 27 held atoms of the slab's 74 (Si₅₄H₉F₁₁), in a periodic cell of 11.53 by 11.53 Å at 120° (1.15 nm²) that is 25 Å high. The cell's sides and the held atoms' places were set beforehand, with our DFT code, another plane-wave PAW code.", "dft": "Plane-wave PAW DFT in VASP 6.6.1, with a cutoff of 500 eV, a 2×2 mesh of k-points shifted from Γ by 0.5 and 0.5 of a step, Gaussian smearing of 0.01 eV and a dipole correction. Each gas is one molecule in a box, at the same cutoff. The PAW datasets are VASP's F_GW_new, H_GW, O_GW_new and Si, whose projectors are applied in real space on slabs. Structures were converged on r²SCAN+rVV10's own forces, to 0.03 eV/Å unless a doubt says otherwise, by our optimiser, in which a learned potential only chooses the next point. Each energy is then a single point from a fresh start, with its total moment held at a whole number. Where a closed shell on a slab had orbitals that polarise easily, or a narrow gap, a start with opposed moments was tried too, and a triplet if that won, if the gap was narrow or, in r²SCAN+rVV10, if one atom had filled and empty levels close together. A molecule with a small gap was tried at other total moments. Other methods began from r²SCAN+rVV10's moments, and on a slab kept an open shell's total. The lowest state is given, and that search can miss a lower one. The values in HSE06-D3(BJ), rev-vdW-DF2 and RPBE are such single points on r²SCAN+rVV10's structures, and not those methods' own minima or saddles. RPBE has no dispersion term, so can put a state that dispersion binds, as it does a large adsorbed molecule, far too high. Short launches in RPBE start each run, seed its spins, and print the charges of r²SCAN+rVV10's orbitals, which they then hold still. Their energies and forces, of which VASP can warn, aren't used. HSE06's exact exchange is on VASP's coarser grid (PRECFOCK = Fast), which by an estimate puts about 1% of such cases off by 0.02 to 0.05 eV, or over 10% of a small value.", "search": "Paths were searched with the potential PET-MAD (PET-MAD-S 1.6, learned from r²SCAN without spin), with D3(BJ) added. From 2 choices of reacting atoms it relaxed 98 poses with the bonds half made, tried to climb from 4 of them to saddles, and drove the bonds from 10 other starts, and found 14 paths, repeats included. 5 of the lowest paths were then tried in DFT. The record gives one that runs downhill from the gas if there is one, and otherwise the lowest, preferring those without side reactions. Each saddle has a negative curvature in DFT, and was followed down on both sides. A lower path, or another reaction altogether, may exist. Any barrier between the gas and the path's start wasn't searched for in DFT. Beside those counts, a second search from 24 new starts, with another learned potential, offered DFT two further paths. The path that is given came from it. The lowest product was also sought by a second search, from new starts.", "clusters": "A value “on a cluster” is the slab's in HSE06-D3(BJ), plus the named method's less HSE06-D3(BJ)'s on H17F3OSi7, which is cut from each structure around the reacting atoms, with H on its 15 cut bonds. A gas is its own cluster. Those runs are PySCF's, all-electron and scalar-relativistic (X2C), with density fitting and no counterpoise correction. The functionals are in x2c-TZVPPall with added diffuse functions, and the VV10 and rVV10 terms are evaluated on densities that were converged without them. Whatever the cluster leaves out, such as most of a molecule's binding by dispersion, stays the hybrid's. As a test of the cut, the change from r²SCAN+rVV10 to HSE06-D3(BJ) in the reaction energy differs by 0.08 eV between cluster and slab, or 8% of that value. In six steps of deposition, ωB97M-V's values on a cluster lay a mean 0.07 eV (6%) from its values on the whole slab in our DFT code, mostly binding more, and 0.19 eV (25%) for one adsorption.", "zero_point_terms": "They are harmonic, from the vibrations of 12 atoms at and around the reacting bonds, with all the others held. DFT's are from central differences of 0.03 Å, which soften the turning of an X–H, so that a free H₂'s or HF's reads up to about 200i cm⁻¹. "}, "known_errors": ["Where 17 saddles from the same search were set against experiments, mostly for small molecules on silicon and metals, r²SCAN+rVV10's energy from the gas was off by 0.38 eV on average (70% of their mean size), and too low in 16. Against seven measured activation energies of eliminations from silanes, halodisilanes and germanes in the gas, r²SCAN+rVV10 with zero-point terms was off by 0.18 eV on average (8%), and missed our mark on the changes between like reactions (0.28 eV off, or about 100% of their mean size). On those molecules ωB97M-V (7%) and CCSD(T) (5%) met our marks. The highest step of one atom's removal didn't predict the measured activation energies of eight whole etches of Si and SiO₂, and missed our mark. Three of those, all by halogens or their atoms, had a stage for which no path to a stable product was found, and the other five were off by 0.8 eV on average (about 80%). These checks, and any counts of repeated searches, are from calculations in our DFT code, another code. The quickest 26 of 28 steps that were searched afresh in both codes had the same sort of outcome, though in one a search found only a part of the path. Their r²SCAN+rVV10 barriers and other energies differed by a mean 0.018 eV (under 2%), and by at most 0.05 eV but for two reaction energies (0.13 and 0.28 eV), whose searches probably found different products. The other 2 weren't compared.", "In a random 44 steps with a whole barrier, a harder search from another seed moved that by a mean 0.04 eV (3%), and lowered no highest saddle by over 0.05 eV, but in two it found only a barrier 0.3 or 0.5 eV (5 or 48%) higher. Of eight with a partial or stray path, it lowered one by 1.05 eV (75% of those barriers' mean). Of 11 with no barrier, it gave a saddle in one. ", "Energies are electronic ones, extrapolated to no smearing, with no zero-point, thermal or entropy terms and no spin–orbit coupling. They hold for this slab and coverage, and the slab's size wasn't varied for this case.", "A surface that earlier steps prepared may not be in its lowest form. "], "doubts": ["The full, ordered layer is an idealised ending.", "In the surface before the step F74 lies 1.7 Å under Si46, where it may not get directly from the gas.", "Some of these results are doubtful; see the notes after them."], "reacting_bonds": {"mechanism_searched": "The reacting Si atom gains OH, and the Si atom from which it parts gains H.", "site_and_mechanism": "directly", "bonds_to_form": ["Si46–O75", "Si45–H76"], "bonds_to_break": ["O75–H76", "Si46–Si45"]}, "outcome": "One saddle was found on the path.", "values": [{"quantity": "barrier, for a later part of the step", "definition": "The energy of the saddle less that of the adsorbed complex. The path itself starts 0.86 eV above the latter, and no barrier between those two was calculated.", "eV": {"r²SCAN+rVV10": 0.9, "HSE06-D3(BJ)": 0.89, "rev-vdW-DF2": 0.87, "RPBE": 0.94, "ωB97M-V on a cluster": 0.94}, "agreement": "The slab's 3 methods with dispersion span 0.03 eV, or 3% of r²SCAN+rVV10's value.", "zero_point_term_to_add_eV": {"r²SCAN+rVV10": 0.01}}, {"quantity": "saddle's energy from the gas, for a later part of the step", "definition": "The energy of the saddle less that of the reactants apart. It's negative where the saddle lies below the gas's level.", "eV": {"r²SCAN+rVV10": 0.52, "HSE06-D3(BJ)": 0.61, "rev-vdW-DF2": 0.55, "RPBE": 1.02, "ωB97M-V on a cluster": 0.62}, "agreement": "The slab's 3 methods with dispersion agree on the sign, and span 0.09 eV, or 17% of r²SCAN+rVV10's value. RPBE, without dispersion, has the same sign as r²SCAN+rVV10.", "zero_point_term_to_add_eV": {"r²SCAN+rVV10": 0.08}}, {"quantity": "reverse barrier, for a part of the step", "definition": "The energy of the saddle less that of the path's end.", "eV": {"r²SCAN+rVV10": 1.47, "HSE06-D3(BJ)": 1.34, "rev-vdW-DF2": 1.32, "RPBE": 1.36, "ωB97M-V on a cluster": 1.55}, "agreement": "The slab's 3 methods with dispersion span 0.15 eV, or 10% of r²SCAN+rVV10's value.", "zero_point_term_to_add_eV": {"r²SCAN+rVV10": 0.07}}, {"quantity": "largest rise, for a part of the step", "definition": "Each method's own largest rise from one state to a later one, between the reactants and the products, among the states that it calculated. In r²SCAN+rVV10 it's from the adsorbed complex to the saddle.", "eV": {"r²SCAN+rVV10": 0.9, "HSE06-D3(BJ)": 0.89, "rev-vdW-DF2": 0.87, "RPBE": 1.02, "ωB97M-V on a cluster": 0.94}, "agreement": "The slab's 3 methods with dispersion span 0.03 eV, or 3% of r²SCAN+rVV10's value.", "zero_point_term_to_add_eV": {"r²SCAN+rVV10": 0.01}}, {"quantity": "adsorption energy", "definition": "The energy of the adsorbed complex less that of the reactants apart. It's negative where the gas binds, before it reacts. Only places near the reacting sites were searched.", "eV": {"r²SCAN+rVV10": -0.39, "HSE06-D3(BJ)": -0.28, "rev-vdW-DF2": -0.31, "RPBE": 0.09, "ωB97M-V on a cluster": -0.33}, "agreement": "The slab's 3 methods with dispersion agree on the sign, and span 0.11 eV, or 28% of r²SCAN+rVV10's value. RPBE, without dispersion, has the opposite sign to r²SCAN+rVV10.", "zero_point_term_to_add_eV": {"r²SCAN+rVV10": 0.08}}, {"quantity": "reaction energy", "definition": "The energy of the path's end less that of the reactants apart. It's negative where the step releases energy. The product is the minimum in which this path ends, and may not be the lowest.", "eV": {"r²SCAN+rVV10": -0.95, "HSE06-D3(BJ)": -0.74, "rev-vdW-DF2": -0.77, "RPBE": -0.34, "ωB97M-V on a cluster": -0.93}, "agreement": "The slab's 3 methods with dispersion agree on the sign, and span 0.21 eV, or 22% of r²SCAN+rVV10's value. RPBE, without dispersion, has the same sign as r²SCAN+rVV10.", "zero_point_term_to_add_eV": {"r²SCAN+rVV10": 0.02}}, {"quantity": "reaction energy to the lowest product found", "definition": "The same equation's energy, to the lowest product of a separate search over sites and conformers, which a learned potential proposed and DFT relaxed. No path to that product was calculated. This case's series take this value. Its route or site: directly. In it Si45 is bonded to H76, Si54, Si30 and Si48; Si46 is bonded to F64, F73, O75 and Si43; O75 is bonded to H77 and Si46; H76 is bonded to Si45.", "eV": {"r²SCAN+rVV10": -1.04, "HSE06-D3(BJ)": -0.82, "rev-vdW-DF2": -0.84, "RPBE": -0.41}, "agreement": "The slab's 3 methods with dispersion agree on the sign, and span 0.22 eV, or 21% of r²SCAN+rVV10's value. RPBE, without dispersion, has the same sign as r²SCAN+rVV10."}], "notes": ["No rate is given, since the barrier or the vibrations that were calculated don't support one."], "states": {"about": "All of these are r²SCAN+rVV10's, unless a key names another method. An atom's number is its place in the cell, and a bonded neighbour is any atom within about 1.3 times the sum of the covalent radii, which at a saddle can be a mere contact. Energies count from the surface before the step, with any arriving gas far away. An imaginary wavenumber is from DFT's curvature along a direction that the optimiser's model gave, so its size is roughly a lower limit. Stiff vibrations are the harmonic ones above 1300 cm⁻¹, of the atoms around the reacting bonds alone. A slab's gap and edges are those of the whole thin slab at its k-points, surface states and underside included, so they aren't the material's own. Those points omit Γ, so they can overstate even the slab's gap, and serve only to compare states. Where a molecule has no bound empty level, its LUMO is a state of its box. The dipole is the whole cell's, and is positive where its positive end is on top. Bader's charges are left out where their basins were doubtful, and on a slab with covalent bonds between like atoms, where their signs can mislead. Hirshfeld's are on another scale, and are usually several times smaller. ", "in_order": [{"state": "the surface before the step", "is": "a minimum", "lengths_Å": {"Si46–Si45": 2.36}, "bonded_neighbours_Å": {"Si45": "Si54 2.33, Si48 2.34, Si46 2.36, Si30 2.40", "Si46": "F64 1.60, F73 1.60, F74 2.25, Si43 2.36, Si45 2.36"}, "hirshfeld_charges_e": {"Si45": -0.02, "Si46": 0.32}, "gap_eV": {"r²SCAN+rVV10": 1.47, "HSE06-D3(BJ)": 1.9}, "band_edges_from_the_vacuum_eV": {"r²SCAN+rVV10": {"highest_filled": -6.98, "lowest_empty": -5.51}, "HSE06-D3(BJ)": {"highest_filled": -7.34, "lowest_empty": -5.44}}, "dipole_e_Å": -1.24}, {"state": "the arriving gas", "is": "a molecule of H₂O", "lengths_Å": {"O75–H76": 0.96}, "stiff_vibrations_per_cm": [1629, 3778, 3882], "bonded_neighbours_Å": {"O75": "H76 0.96, H77 0.96", "H76": "O75 0.96"}, "hirshfeld_charges_e": {"O75": -0.31, "H76": 0.15}, "homo_lumo_gap_eV": {"r²SCAN+rVV10": 7.19, "HSE06-D3(BJ)": 7.95}}, {"state": "the adsorbed complex", "is": "a minimum off the path, the lowest that was found with the gas whole, which may lie at another site", "energy_eV": -0.39, "lengths_Å": {"O75–H76": 0.96, "O75–Si46": 2.87, "H77–F65": 2.06}, "stiff_vibrations_per_cm": [1601, 3757, 3860], "bonded_neighbours_Å": {"Si46": "F73 1.60, F64 1.60, F74 2.29, Si43 2.36, Si45 2.36", "F65": "Si47 1.62", "O75": "H77 0.96, H76 0.96", "H76": "O75 0.96", "H77": "O75 0.96"}, "hirshfeld_charges_e": {"Si46": 0.32, "F65": -0.16, "O75": -0.26, "H76": 0.15, "H77": 0.15}, "gap_eV": {"r²SCAN+rVV10": 1.48, "HSE06-D3(BJ)": 1.91}, "dipole_e_Å": -0.91}, {"state": "the path's start", "is": "a minimum", "energy_eV": 0.47, "lengths_Å": {"Si46–O75": 1.79, "Si45–H76": 2.92, "O75–H76": 0.98, "Si46–Si45": 3.68}}, {"state": "the saddle", "is": "a saddle", "energy_eV": 0.52, "lengths_Å": {"Si46–O75": 1.78, "Si45–H76": 2.44, "O75–H76": 0.99, "Si46–Si45": 3.8}, "angles_deg": {"H76–O75–Si46": 113, "Si45–Si46–O75": 55, "O75–H76–Si45": 128, "Si46–Si45–H76": 37}, "imaginary_wavenumber_per_cm": 206, "stiff_vibrations_per_cm": [1616, 3262, 3306], "bonded_neighbours_Å": {"Si45": "Si30 2.28, Si54 2.30, Si48 2.32", "Si46": "F73 1.57, F64 1.58, O75 1.78, Si43 2.36", "O75": "H76 0.99, H77 0.99, Si46 1.78", "H76": "O75 0.99"}, "hirshfeld_charges_e": {"Si45": -0.14, "Si46": 0.47, "O75": -0.11, "H76": 0.15}, "gap_eV": {"r²SCAN+rVV10": 0.98, "HSE06-D3(BJ)": 1.34}, "dipole_e_Å": -0.79}, {"state": "the path's end", "is": "a minimum", "energy_eV": -0.95, "lengths_Å": {"Si46–O75": 1.62, "Si45–H76": 1.46, "O75–H76": 2.48, "Si46–Si45": 3.73}, "stiff_vibrations_per_cm": [2363, 3801], "bonded_neighbours_Å": {"Si45": "H76 1.46, Si48 2.31, Si54 2.33, Si30 2.36", "Si46": "F64 1.58, F73 1.59, O75 1.62, Si43 2.37", "O75": "H77 0.96, Si46 1.62", "H76": "Si45 1.46"}, "hirshfeld_charges_e": {"Si45": 0.04, "Si46": 0.46, "O75": -0.27, "H76": -0.08}, "gap_eV": {"r²SCAN+rVV10": 1.48, "HSE06-D3(BJ)": 1.92}, "dipole_e_Å": -0.98, "other_bonds_since_the_reactants": "Si46–F74 parted"}]}, "structures": {"about": "Positions in Å of the reacting groups and the atoms that hold them, with the vacuum along +z. The minima and saddles are r²SCAN+rVV10's. The slab is periodic in its plane, so two bonded atoms may be printed a cell apart.", "the path's start": "Si30 3.83 2.18 11.32; Si43 1.90 5.53 14.03; Si45 3.70 2.52 13.57; Si46 2.96 5.10 16.10; Si48 5.56 1.36 14.37; Si54 1.97 1.21 14.34; F64 1.77 5.12 17.14; F73 4.06 6.03 16.72; O75 3.53 3.49 16.62; H76 4.41 3.13 16.34; H77 2.89 2.72 16.54", "the saddle": "Si30 3.84 2.19 11.35; Si43 1.83 5.57 14.03; Si45 3.75 2.46 13.61; Si46 2.86 5.18 16.11; Si48 5.58 1.26 14.39; Si54 1.97 1.21 14.38; F64 1.72 5.17 17.21; F73 3.97 6.13 16.67; O75 3.51 3.57 16.55; H76 4.17 3.23 15.89; H77 2.85 2.84 16.64", "the path's end": "Si30 3.84 2.21 11.44; Si43 1.69 5.56 14.06; Si45 3.79 2.10 13.80; Si46 2.72 4.86 16.08; Si48 5.70 1.02 14.53; Si54 1.82 1.12 14.54; F64 1.90 5.64 17.19; F73 4.23 5.36 16.21; O75 2.68 3.29 16.45; H76 3.92 3.47 14.32; H77 2.14 2.99 17.19"}, "notes_on_the_results": {"doubts": ["The path's start lies 0.86 eV above the adsorbed complex. No path up to it was converged, so a higher saddle may lie there.", "At the path's start Si45–Si46 parted already. No saddle was located for that, and one may lie higher.", "By the path's end, Si46–F74 parted too. The equation doesn't show that, and the energies include it."]}, "run_times": ["search for the lowest product with the learned potential PET-MAD and D3(BJ), 2 runs (74 to 77 atoms): 202 to 250 s each on 16 vCPUs (AMD EPYC).", "relaxations with the learned potential PET-MAD and D3(BJ) (74 atoms): 154 s on 8 vCPUs (AMD EPYC).", "search for the step's paths with the learned potential PET-MAD and D3(BJ) (77 atoms): 929 s on 16 vCPUs (Intel Xeon).", "starts for a second search with the learned potential PET-MAD and D3(BJ) (77 atoms): 218 s on 8 vCPUs (AMD EPYC).", "searches for saddles and their ends with a learned potential, and not DFT (77 atoms): 61 s on one shared H100.", "single points on a second search's paths with the learned potential PET-MAD and D3(BJ) (77 atoms): 80 s on 4 vCPUs (AMD EPYC).", "first guesses at the step's saddles with the learned potential PET-MAD and D3(BJ) (77 atoms): 270 s on 16 vCPUs (AMD EPYC).", "relaxations with a learned potential, and not DFT (77 atoms): 34 s on one shared H100.", "checks of the proposed structures with the learned potential PET-MAD and D3(BJ) (77 atoms): 21 s on 8 vCPUs (AMD EPYC).", "single points of a molecule or a capped cluster in HSE06-D3(BJ), ωB97M-V, r²SCAN+rVV10, in a triple-zeta basis, in PySCF, 4 runs (25 to 28 atoms): 183 to 229 s each on 16 vCPUs (AMD EPYC, Intel Xeon).", "single points of a molecule or a capped cluster in HSE06-D3(BJ), ωB97M-V, r²SCAN+rVV10, in a triple-zeta basis, in PySCF (3 atoms): 12 s on 8 vCPUs (AMD EPYC)."]}